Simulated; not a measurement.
{"formula": "Nb2Rh9Ga", "space_group": "P4/mmm", "property": "electric field gradients and quadrupole couplings", "method": {"name": "r²SCAN", "program": "dft", "known_error": "In our tests on 74 crystals, 83 quadrupole couplings of various elements lay typically 10% from the measured ones, and within 25% four times in five, though small ones can be far off."}, "notes": ["The gradients are for atoms at rest. Vzz is the tensor's principal value of largest size. A coupling is the size of eQVzz/h, for the isotope's tabulated quadrupole moment Q (Stone, IAEA, INDC(NDS)-0833, 2021). A site's number counts its element's sites in the structure's order."], "caution": "Some of these results are doubtful; see the notes after them.", "values": {"sites": {"Nb": {"Vzz_1e21_V_per_m2": null}, "Rh1": {"Vzz_1e21_V_per_m2": -2.5, "asymmetry": 0.0}, "Rh2": {"Vzz_1e21_V_per_m2": -2.68, "asymmetry": 0.02}, "Rh3": {"Vzz_1e21_V_per_m2": -3.75, "asymmetry": 0.0}, "Rh4": {"Vzz_1e21_V_per_m2": -3.94, "asymmetry": 0.22}, "Ga": {"Vzz_1e21_V_per_m2": 0.82, "asymmetry": 0.0, "Vzz_axis": "along c", "isotope": "69Ga", "quadrupole_coupling_size_MHz": 3.39, "highest_NQR_line_MHz": 1.69}}}, "structure": {"cell": {"a": 3.861, "c": 11.475}, "sites": [["Nb", "2g", 0, 0, 0.3275], ["Rh", "1c", 0.5, 0.5, 0], ["Rh", "2e", 0, 0.5, 0.5], ["Rh", "2h", 0.5, 0.5, 0.3334], ["Rh", "4i", 0, 0.5, 0.1653], ["Ga", "1a", 0, 0, 0]], "relaxed_in": "r²SCAN", "starting_structure": "a calculated one from the Alexandria database"}, "ground_state": {"method": "r²SCAN", "program": "dft", "energy_above_hull_meV_per_atom": 8, "magnetic_order": "none"}, "notes_on_the_results": {"notes": ["In 10²¹ V/m², Vzz comes out as −0.14 (asymmetry 0.00) at Nb. That isn't given as a value, since it changes much with the k-points.", "By Löwdin's projections, Ga's p orbital along the axis of Vzz holds 0.77 electrons, and the two across it 0.75 each on average. These counts move charge from anions to cations, so they compare only between sites with like neighbours, and to about 0.03 electron. In our tests an imbalance of under 0.2 electron followed the gradient poorly.", "At Rh1, Rh2, Rh3 and Rh4, a coarser mesh of k-points may change the gradient by up to a quarter, or by 0.04 × 10²¹ V/m² where it is small."]}, "run_times": {"this_property": ["r²SCAN single point with electric field gradients (12 atoms, 1,152 k-points): 17 s on 16 vCPUs (Intel Xeon).", "r²SCAN single point with electric field gradients (12 atoms, 486 k-points): 35 s on 4 vCPUs (Intel Xeon).", "r²SCAN single point (12 atoms, 486 k-points): 50 s on 4 vCPUs (Intel Xeon).", "Together these used 10 vCPU-minutes."]}}